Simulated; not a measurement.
{"formula": "PbFeO(BO3)", "space_group": "Pnma", "property": "magnetocrystalline anisotropy and orbital moments", "method": {"name": "r²SCAN with spin–orbit coupling, in the projected form, by second variation, without the spins' canting", "program": "dft", "known_error": "On insulators with first-row d³ or high-spin d⁵ ions in our tests, it missed the measured anisotropy by up to 0.35 meV per magnetic atom. On eight of those in the DFT code, second variation missed by up to 0.13 meV, which was half of that crystal's measured value, and gave the wrong sign for one with a tiny anisotropy. r²SCAN has no unique form for spins that can tilt. On 60 random magnets with small cells, in the DFT code but with older PAW data and coarser k-meshes, the spin–orbit part in its multicollinear form, which we trust less, differed from the projected form's by a median of 21%, and had the other sign for 6."}, "notes": ["With so heavy an element, second variation can be a third off a self-consistent result.", "The anisotropy is for 0 K, and includes the dipolar energy. We haven't tested the orbital moments against measurements.", "An element's sites are numbered as they come in the structure.", "The remaining notes are on the crystal's structure and ground state.", "In our tests on oxides, the gap in r²SCAN with a U missed measured ones by 0.5 eV on average, and was about as often too wide as too narrow.", "r²SCAN+U can choose the wrong magnetic order, or give one to a crystal that really has none."], "caution": "Some of these results are doubtful; see the notes after them.", "values": {"anisotropy_constant_MJ_per_m3": 0.45, "anisotropy_energy_meV_per_magnetic_atom": 0.25, "easy_axis": "c", "hard_axis": "b", "direction_is_clear_of_the_known_error": false, "orbital_moments_μB": {"spins along c": {"Fe": 0.016}, "spins along a": {"Fe": 0.015}}}, "structure": {"cell": {"a": 7.125, "b": 6.01, "c": 8.301}, "sites": [["Pb", "4c", 0.0704, 0.25, 0.3584], ["Fe", "4a", 0, 0, 0], ["B", "4c", 0.2801, 0.25, 0.7677], ["O", "4c", 0.1802, 0.25, 0.9098], ["O", "4c", 0.3981, 0.25, 0.382], ["O", "8d", 0.168, 0.5513, 0.1969]], "relaxed_in": "r²SCAN+U (U = 2.5 eV on Fe)", "starting_structure": "a measured one from the Crystallography Open Database"}, "ground_state": {"method": "r²SCAN+U", "program": "dft", "energy_above_hull_meV_per_atom": 0, "magnetic_order": "antiferromagnetic"}, "notes_on_the_results": {"notes": ["In the calculated order, spins are opposed in all of the Fe–Fe pairs at 3.00 Å. The real crystal's pattern can be another.", "Spin–orbit coupling is added to the collinear state by second variation. In r²SCAN the spin moments within atomic spheres are Fe ±3.85, O3 ±0.06 μB. This calculation leaves out the U, so its moments and gap differ from the ground state's. Without spin–orbit coupling, and on a rough k-mesh, the gap is about 1.6 eV.", "The easiest direction comes out as c. Spins along a cost 0.250 meV per magnetic atom more, and along b, the hardest, 0.280. The barrier between the first two is K = 0.45 MJ/m³. In our tests on insulators semilocal functionals have missed by as much as this K, so which direction is easiest is in some doubt.", "In meV per magnetic atom, the energy along a less that along c is made of +0.245 from spin–orbit coupling in second variation and +0.005 from the dipolar fields between the atoms (without a sample's shape). Half the change in each element's spin–orbit energy is Pb +0.147, Fe +0.126, B +0.000, O −0.013. That splits what two elements cause together equally between them, and would add up to the first part if second order were exact.", "Orbital moments are means over a site's atoms, projected on orthogonalised (Löwdin) atomic orbitals, in second variation, and positive where parallel to the atom's spin.", "The dipolar part is summed over the spin density of the run without spin–orbit coupling. It leaves out each atom's field on itself, taking an atom to be all the points that lie nearest to it. With touching spheres as the atoms, it would be −0.001 meV per magnetic atom, in place of +0.005.", "In its projected form, r²SCAN sees the spin density only along the direction that is being tested, so a tilt of the spins away from that direction has no exchange field. Symmetry lets the spins cant when they lie along some of these directions. The projected form leaves out the energy of that canting, which can exceed the whole anisotropy, and reverse its sign. Second variation in the multicollinear form, which includes canting but can also give an ion a false anisotropy, above all one of spin ½, would make the whole energy along a less that along c +0.43 meV per magnetic atom, in place of +0.25.", "The finest k-mesh has 288 points, with a smearing of 0.05 eV. The directions are compared by their free energies at that smearing. The PAW data and the cutoff, of 594 eV, are the defaults of the DFT code."]}, "run_times": {"this_property": ["r²SCAN single point (28 atoms, 36 k-points, spin-polarised): 75 s on 4 vCPUs (Intel Xeon).", "NumPy and SciPy, dipolar sum over the spin density: 53 s on 4 vCPUs (Intel Xeon).", "r²SCAN single point with force-theorem magnetic anisotropy, continued from the converged state, 2 runs (28 atoms, 36 k-points, 288-point k-mesh for the non-self-consistent bands, spin-polarised): 12 to 15 min each on 4 vCPUs (Intel Xeon).", "Together these used 1.9 vCPU-hours."]}}